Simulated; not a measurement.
{"formula": "HfTi2Ni3PdAs4", "space_group": "Pm", "property": "relaxed structure and formation energy", "method": {"name": "r²SCAN", "program": "dft", "known_error": "On compounds other than oxides and halides in our tests, it missed measured formation enthalpies by 0.06 eV per atom and volumes by 1.6% on average. Its competing phases and elements may have used any of our builds. Put on one zero, their energies agreed within 0.13 meV per atom in nine of ten, but about one magnetic run in fifty ended in another state."}, "notes": ["A learned potential took the relaxation's first steps, and DFT finished it. No distortion of lower symmetry was looked for, except any that an order of spins or orbitals brings, so the crystal may be unstable against one.", "The values with spin–orbit coupling rest on a further run, with no atom moved. All the others leave it out.", "The hull is built from a list of measured and predicted phases of these elements, in the same method. Most of those were relaxed by a learned potential and then loosely by DFT, which in a few left the potential's cell as it was.", "In our tests the cohesive energies of 22 transition metals missed by 0.4 eV per atom on average, and a compound carries its elements' errors in proportion.", "The states at the Fermi level are averaged over about 0.1 eV.", "A label such as Ti1 counts that element's sites, in the structure's order.", "The formation energy is relative to hcp Hf, ω-Ti (lower in r²SCAN than its usual form), ferromagnetic fcc Ni, fcc Pd (ferromagnetic in r²SCAN, unlike the real metal; the moments lower that metal by about 10 meV per Pd atom) and black As (not its usual form).", "Our list of phases has no other structure of this formula, so none was compared."], "structure": {"cell": {"a": 6.318, "b": 3.748, "c": 7.221, "beta": 90.35}, "sites": [["Hf", "1a", 0, 0, 0], ["Ti", "1b", 0.0697, 0.5, 0.3839], ["Ti", "1b", 0.5541, 0.5, 0.5006], ["Ni", "1a", 0.3763, 0, 0.2559], ["Ni", "1a", 0.9141, 0, 0.6321], ["Ni", "1b", 0.1593, 0.5, 0.7481], ["Pd", "1b", 0.6764, 0.5, 0.1197], ["As", "1a", 0.2887, 0, 0.582], ["As", "1a", 0.7786, 0, 0.3329], ["As", "1b", 0.2882, 0.5, 0.0682], ["As", "1b", 0.7701, 0.5, 0.7886]], "relaxed_in": "r²SCAN", "before_relaxation": {"source": "a calculated one from the Open Quantum Materials Database", "space_group": "Pm", "cell": {"a": 6.314, "b": 3.775, "c": 7.296, "beta": 90.19}, "sites": [["Hf", "1a", 0, 0, 0], ["Ti", "1b", 0.0713, 0.5, 0.381], ["Ti", "1b", 0.5555, 0.5, 0.4998], ["Ni", "1a", 0.3775, 0, 0.2537], ["Ni", "1a", 0.9096, 0, 0.6339], ["Ni", "1b", 0.1604, 0.5, 0.7472], ["Pd", "1b", 0.679, 0.5, 0.1216], ["As", "1a", 0.2881, 0, 0.5787], ["As", "1a", 0.7802, 0, 0.3337], ["As", "1b", 0.2898, 0.5, 0.0656], ["As", "1b", 0.765, 0.5, 0.7903]]}}, "values": {"formation_energy_eV_per_atom": -0.774, "energy_above_hull_meV_per_atom": 12, "cohesive_energy_eV_per_atom": 4.89, "band_gap_eV": 0.0, "states_at_fermi_level_per_eV_per_atom": 0.16, "unenhanced_sommerfeld_coefficient_mJ_per_K2_per_mol_of_atoms": 0.37, "density_g_per_cm3": 8.32, "volume_Å3_per_atom": 15.54, "magnetic_order": "none", "formation_energy_with_spin_orbit_eV_per_atom": -0.773, "band_gap_with_spin_orbit_eV": 0.0, "states_at_fermi_level_with_spin_orbit_per_eV_per_atom": 0.16, "dimensions_of_bonding": 3, "is_polar": true, "nearest_neighbours_Å": {"Ni–As": 2.32, "Pd–As": 2.47, "Ti–As": 2.48, "Hf–As": 2.66}, "neighbours": {"Hf": "5 As (2 at 2.66, 1 at 2.79 and 2 at 2.81 Å), 4 Ni (1 at 2.71, 2 at 2.80 and 1 at 3.00 Å), 2 Pd at 2.91 Å and 2 Ti at 3.37 Å [1 more As at 3.54 Å]", "Ti1": "5 As (2 at 2.65, 1 at 2.67 and 2 at 2.73 Å), 5 Ni (1 at 2.69, 2 at 2.78 and 2 at 2.85 Å), 1 Pd at 3.12 Å, 2 Ti at 3.17 and 3.37 Å and 2 Hf at 3.37 Å [1 more As at 3.49 Å]", "Ti2": "5 As (1 at 2.48, 2 at 2.58 and 2 at 2.65 Å), 5 Ni (2 at 2.81, 1 at 3.08 and 2 at 3.09 Å), 1 Pd at 2.86 Å and 2 Ti at 3.17 and 3.37 Å [1 more As at 3.54 Å]", "Ni1": "4 As (2 at 2.38, 1 at 2.42 and 1 at 2.60 Å), 4 Ti (2 at 2.81 and 2 at 2.85 Å), 2 Pd at 2.85 Å and 1 Hf at 3.00 Å [NiAs₄ tetrahedron, angles 91 to 120°]", "Ni2": "4 As (1 at 2.32, 2 at 2.37 and 1 at 2.40 Å), 2 Ni at 2.57 Å, 1 Hf at 2.71 Å and 4 Ti (2 at 2.78 and 2 at 3.09 Å) [NiAs₄ tetrahedron, angles 103 to 117°]", "Ni3": "4 As (2 at 2.37, 1 at 2.45 and 1 at 2.48 Å), 2 Ni at 2.57 Å, 2 Ti at 2.69 and 3.08 Å and 2 Hf at 2.80 Å [NiAs₄ tetrahedron, angles 102 to 114°]", "Pd": "4 As (1 at 2.47, 1 at 2.48 and 2 at 2.51 Å), 2 Ni at 2.85 Å, 2 Ti at 2.86 and 3.12 Å and 2 Hf at 2.91 Å", "As1": "4 Ni (2 at 2.37, 1 at 2.40 and 1 at 2.42 Å) and 4 Ti (2 at 2.58 and 2 at 2.73 Å)", "As2": "2 Ni at 2.32 and 2.60 Å, 2 Pd at 2.51 Å, 4 Ti at 2.65 Å and 1 Hf at 2.79 Å", "As3 and As4": "3 Ni at 2.37 to 2.48 Å, 1 Pd at 2.47 to 2.48 Å, 2 Hf at 2.66 to 2.81 Å and 1 Ti at 2.48 to 2.67 Å"}, "shortest_distances_of_other_pairs_Å": {"Hf–Hf": 3.75, "Pd–Pd": 3.75}, "lowest_mixture_of_other_formulas": [{"formula": "Ti3Ni4As4", "space_group": "Pm", "share_of_atoms": 0.667, "formation_energy_eV_per_atom": -0.76, "structure_is_from": "OQMD"}, {"formula": "Hf3Pd4As4", "space_group": "Pm", "share_of_atoms": 0.215, "formation_energy_eV_per_atom": -0.847, "structure_is_from": "OQMD"}, {"formula": "Hf3Ni3As4", "space_group": "I-43d", "share_of_atoms": 0.1, "formation_energy_eV_per_atom": -0.851, "structure_is_from": "Alexandria"}, {"formula": "HfPd5As", "space_group": "P4/mmm", "share_of_atoms": 0.017, "formation_energy_eV_per_atom": -0.684, "structure_is_from": "Alexandria"}, {"formula": "NiPd2As2", "space_group": "Ibam", "share_of_atoms": 0.002, "formation_energy_eV_per_atom": -0.381, "structure_is_by_analogy": true}], "energy_above_that_mixture_meV_per_atom": 12}, "notes_on_the_results": {"notes": ["Through its 5 As, Hf shares edges with 2 Hf, 2 Ti, 4 Ni and 2 Pd, and corners with 4 Ti, 6 Ni and 2 Pd. Through its 5 As, Ti1 shares edges with 2 Hf, 4 Ti, 5 Ni and 1 Pd, and corners with 4 Ti (Ti–As–Ti 135 to 144°), 5 Ni and 3 Pd. Through its 5 As, Ti2 shares edges with 4 Ti, 5 Ni and 1 Pd, and corners with 4 Hf, 4 Ti (Ti–As–Ti 135 to 144°), 5 Ni and 3 Pd. Through its 4 As, Ni1 shares edges with 1 Hf, 4 Ti and 2 Pd, and corners with 3 Hf, 2 Ti and 8 Ni (Ni–As–Ni 104 to 128°). Through its 4 As, Ni2 shares edges with 1 Hf, 4 Ti and 2 Ni, and corners with 3 Hf, 2 Ti, 4 Ni (Ni–As–Ni 104 to 124°) and 4 Pd. Through its 4 As, Ni3 shares edges with 2 Hf, 2 Ti and 2 Ni, and corners with 6 Ti, 6 Ni (Ni–As–Ni 104 to 128°) and 2 Pd. Through its 4 As, Pd shares edges with 2 Hf, 2 Ti and 2 Ni, and corners with 2 Hf, 6 Ti, 6 Ni and 2 Pd (Pd–As–Pd 97°).", "No lower state came from starting with parallel spins.", "It has no gap, as the valence and conduction bands overlap, by at least 0.21 eV.", "With spin–orbit coupling it has no gap, as the valence and conduction bands overlap by at least 0.19 eV. Without it there is none, as they overlap by at least 0.21 eV. The two overlaps come from different k-points, so a change in them needn't all be the coupling's."]}, "run_times": {"relaxation_and_ground_state": ["The learned potential PET-OMat, first guess at the structure, which DFT may not use (11 atoms): 7 s on 4 vCPUs (Intel Xeon).", "r²SCAN single point, 2 runs (11 atoms): 24 s (192 k-points, light settings) and 39 s (48 k-points, spin-polarised) on 4 vCPUs (AMD EPYC).", "r²SCAN single point, 3 runs (11 atoms): from 19 s (192 k-points, spin-polarised, light settings) to 29 s (512 k-points) on 16 vCPUs (AMD EPYC), summing to 69 s.", "r²SCAN relaxation (11 atoms, 216 k-points, 6 steps): 27 s on 16 vCPUs (AMD EPYC).", "r²SCAN single point with band energies, 3 runs (11 atoms, 270 k-points): from 23 s (bands at 50 k-points) to 78 s (bands at 1,166 k-points) on 16 vCPUs (AMD EPYC), summing to 2.3 min.", "r²SCAN single point with band energies (11 atoms, 270 k-points, bands at 10 k-points): 54 s on 4 vCPUs (AMD EPYC).", "r²SCAN single point with density of states (11 atoms, 96 k-points, 768-point k-mesh for the density of states): 22 s on 16 vCPUs (AMD EPYC).", "r²SCAN+SOC single point with density of states (11 atoms, 96 k-points, 768-point k-mesh for the density of states): 88 s on 16 vCPUs (AMD EPYC).", "r²SCAN+SOC single point with band energies (11 atoms, 96 k-points, bands at 14 k-points): 38 s on 16 vCPUs (AMD EPYC).", "Together these used 1.8 vCPU-hours."]}}